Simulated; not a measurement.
{"property": "hyperfine couplings of a paramagnetic defect, as ESR and ENDOR would see them", "host": "orthorhombic Si₂N₂O", "formula": "Si2N2O", "defect": "C on a site of N", "symbol": "C_N", "charge": 0, "spin_S": "1/2", "method": "Every coupling is calculated by DFT, and not measured, in the plane-wave PAW program VASP 6.6.1 (a patched build), with the tensors as in Szász, Hornos, Marsman and Gali (Phys. Rev. B 88, 075202). Each is under its method's name: the screened hybrid HSE06; DD-PBE0, an unscreened hybrid with a share of 1/ε∞ = 0.311 of exact exchange (with ε∞ from r²SCAN in our DFT code); the meta-GGA r²SCAN; or the GGA PBEsol. With less exact exchange a trapped carrier tends to spread further. The cell has 160 sites, on r²SCAN's lattice from our DFT code, with the Γ point alone, a cutoff of 400 eV and the PAW files C, N, O and Si_GW. The starting structure and the spin came from an earlier search over sites, shapes and spins, in r²SCAN and HSE06 in our DFT code. HSE06 relaxed it at that spin, aiming at forces under 0.05 eV/Å. Each method was then made self-consistent at that one structure and spin, from HSE06's orbitals. The contact term includes VASP's perturbative term for the core's polarisation at C, N and O, which VASP finds with a GGA's potential in every method. It leaves out the frozen core's polarisation at Si. The calculation is scalar-relativistic, with no spin–orbit coupling, and so has no g shift and no orbital term. It has no vibrations either. Nuclear spins, moments and abundances are from EasySpin's table, after Stone (IAEA INDC(NDS)-0658 and 0650).", "lab_check": "For nuclei other than transition-metal guests' own, the method passed its check against 73 measured couplings of 45 centres: HSE06's median error in a coupling's size was 7%, with 65 within 30%. DD-PBE0's was 7%, r²SCAN's 10% and PBEsol's 19%. HSE06's median error in 16 measured quadrupole couplings' sizes was 8%, and 58 of 71 centres had the point group of their source's model. Signs weren't checked, and many of the measured values were read from abstracts or from others' tables. Another 8 measured centres have no finished calculation.", "known_error": "In tests in HSE06 on a few centres, the largest coupling of the atom with the most spin changed by up to 7% in a cell twice as large (5 centres, in SiC, AlN, Si₃N₄ and HfO₂), by up to 3% with a higher cutoff and finer grids (9 centres), and by under 1% when relaxed further (10). In the first two of those tests, weaker couplings changed by up to 11% and 6%. All of those were at the Γ point. For five more centres in smaller cells of InGaZnO₄, In₂O₃ and ZnO, three of them at a mean-value point, the higher cutoff and finer grids changed none by over 4%. In narrower gaps the spin reaches further, and the errors are larger: for Se⁺ in Si, in PBEsol, 512 sites on a mesh changed the nearest Si's coupling by about 20%, and a weaker one by over a factor of two. Each PAW file was tested on a few small radicals or free ions, against all-electron X2C in PySCF in the same functional, with the coupling's operator by our own code. Each isotope below has VASP's error in a for the worst test with s-like spin, and for the worst with pure p or d spin, whose a comes from polarisation alone, where there was such a test. Those errors are percentages of the all-electron HSE06 value, and a positive one lies on the side away from zero. With p or d spin, much of r²SCAN's and PBEsol's difference from HSE06 in a is this error in the core's treatment, so b and the atoms' spins compare the functionals more fairly. The field gradients weren't tested in that way. Quadrupole couplings of B, Zn, Ga, Ge and In may be somewhat off. Searching 61 defects again, with three times the random moves, found a lower state at 7 of their 183 stable charges (4%).", "definitions": "Couplings are for H = S·A·I, with the state's whole spin S, and include the sign of the isotope's magnetic moment. The isotropic part a is the contact term. The axial part b is half of the dipolar principal value of largest size, so an axial tensor has a + 2b along its axis and a − b across it. At g = 2, 28.0 MHz splits a line by 1 mT. Vzz is the electric field gradient's principal value of largest size, and η is |Vxx − Vyy|/|Vzz|. In the methods other than HSE06, b and Vzz are from the principal values whose axes lie nearest to HSE06's. An atom's spin is the net spin, in electrons, of all the space that is nearer to it than to any other atom, so a vacancy's is shared among its neighbours. The parts by angular momentum are those within its PAW sphere, which misses much of a diffuse orbital and can take in some of a neighbour's. Places are in Å from the defect's middle. They and the axes are in the Cartesian frame of the primitive cell below. A small v is a vacancy.", "structure_in_HSE06": {"in_words": "One C lies on a 3-fold site of N, with 3 Si at 1.80 to 1.81 Å.", "atoms_as_element_x_y_z_spin": ["C 0.00 0.00 0.00 0.80", "Si -0.36 -0.16 1.76 0.02", "Si 0.99 -1.29 -0.78 0.01", "Si -0.39 1.58 -0.79 0.01"]}, "spin_on_all_atoms_by_element": {"HSE06": {"C": 0.8, "N": 0.08, "O": 0.06, "Si": 0.06}, "DD-PBE0": {"C": 0.81, "N": 0.08, "O": 0.06, "Si": 0.06}, "r²SCAN": {"C": 0.79, "N": 0.1, "O": 0.07, "Si": 0.04}, "PBEsol": {"C": 0.73, "N": 0.12, "O": 0.08, "Si": 0.06}}, "isotopes": {"¹³C": {"I": "1/2", "γ/2π_MHz/T": 10.708, "natural_abundance_percent": 1.07, "tests_on_radicals": {"with s-like spin": {"all_electron_a_in_HSE06_MHz": 288, "VASP's_error_percent": {"HSE06": 1, "r²SCAN": 9, "PBEsol": 5}}, "with pure p spin": {"all_electron_a_in_HSE06_MHz": 83.2, "VASP's_error_percent": {"HSE06": 5, "r²SCAN": 40, "PBEsol": 19}}, "VASP's_error_in_b_in_HSE06_percent": 3}}, "²⁹Si": {"I": "1/2", "γ/2π_MHz/T": -8.465, "natural_abundance_percent": 4.6832, "tests_on_radicals": {"with s-like spin": {"all_electron_a_in_HSE06_MHz": -416, "VASP's_error_percent": {"HSE06": 1, "r²SCAN": -5, "PBEsol": 2}}, "with pure p spin": {"all_electron_a_in_HSE06_MHz": -145, "VASP's_error_percent": {"HSE06": 3, "r²SCAN": -15, "PBEsol": 8}}, "VASP's_error_in_b_in_HSE06_percent": -1}}, "¹⁷O": {"I": "5/2", "γ/2π_MHz/T": -5.774, "Q_barn": -0.0256, "natural_abundance_percent": 0.038, "tests_on_radicals": {"with s-like spin": {"all_electron_a_in_HSE06_MHz": -275, "VASP's_error_percent": {"HSE06": 3, "r²SCAN": 15, "PBEsol": 6}}, "with pure p spin": {"all_electron_a_in_HSE06_MHz": -58.8, "VASP's_error_percent": {"HSE06": 5, "r²SCAN": 69, "PBEsol": 19}}, "VASP's_error_in_b_in_HSE06_percent": 2}}, "¹⁴N": {"I": "1", "γ/2π_MHz/T": 3.078, "Q_barn": 0.02044, "natural_abundance_percent": 99.632, "tests_on_radicals": {"with s-like spin": {"all_electron_a_in_HSE06_MHz": 127, "VASP's_error_percent": {"HSE06": 2, "r²SCAN": 13, "PBEsol": 5}}, "with pure p spin": {"all_electron_a_in_HSE06_MHz": 26.2, "VASP's_error_percent": {"HSE06": 6, "r²SCAN": 67, "PBEsol": 22}}, "VASP's_error_in_b_in_HSE06_percent": 3}}}, "about_the_shells": "No symmetry was imposed on the runs. The approximate point group has those of the crystal's operations that keep the nearby atoms within 0.07 Å (0.2 Å in a flexible network, if its bonds match), and the main spins and their couplings within 15%, in HSE06 or on a mesh if one was run. Spins and tensors are averaged over it, since the supercell and its k-point often have less symmetry than the defect. Where they split like nuclei by more than that, the group found is too low. A shell is the nuclei of one element that lie about as far from the defect's middle and whose principal values match within about 5% of the largest, by symmetry or by chance. Its values are their mean, and its place, neighbours and axis are those of one of them. Only the defect's own atoms, those with the most spin and the most strongly coupled are given, and none that lies nearly as close to the defect's image in the next cell. The values are for one frozen structure, whose spin can be gathered on fewer atoms than ESR finds. A real centre that hops or tunnels between like distortions shows their average, and one on another of the host's sites may differ.", "approximate_point_group": "C1", "shells": [{"nucleus": "¹³C", "count": 1, "role": "the defect's own and the one with the most spin in HSE06", "place_Å": "0.00 0.00 0.00", "neighbours": "3 Si at 1.80 to 1.81 Å", "spin_on_each_atom": {"HSE06": 0.797, "DD-PBE0": 0.806, "r²SCAN": 0.788, "PBEsol": 0.734}, "spin_in_its_sphere_in_HSE06": {"s": 0.021, "p": 0.374}, "isotropic_a_MHz": {"HSE06": 58.0, "DD-PBE0": 60.1, "r²SCAN": 108, "PBEsol": 46.6}, "core's_part_of_a_in_HSE06_MHz": -75.8, "axial_b_MHz": {"HSE06": 67.0, "DD-PBE0": 67.4, "r²SCAN": 67.5, "PBEsol": 61.7}, "principal_values_in_HSE06_MHz": [192, -9.04, -8.95], "axis_of_b_in_HSE06": "0.85 0.45 0.26"}, {"nucleus": "²⁹Si", "count": 2, "place_Å": "-0.36 -0.16 1.76", "from_the_nearest_atom_with_the_most_spin_Å": 1.8, "neighbours": "1 O at 1.63 Å, 2 N at 1.72 to 1.73 Å and 1 C at 1.80 Å", "spin_on_each_atom": {"HSE06": 0.016, "DD-PBE0": 0.016, "r²SCAN": 0.012, "PBEsol": 0.017}, "spin_in_its_sphere_in_HSE06": {"s": -0.004, "p": -0.005, "d": 0.009}, "isotropic_a_MHz": {"HSE06": 37.0, "DD-PBE0": 38.3, "r²SCAN": 37.9, "PBEsol": 31.1}, "axial_b_MHz": {"HSE06": -1.14, "DD-PBE0": -1.16, "r²SCAN": -1.11, "PBEsol": -1.03}, "principal_values_in_HSE06_MHz": [39.0, 37.3, 34.8], "axis_of_b_in_HSE06": "0.91 0.41 -0.05"}, {"nucleus": "²⁹Si", "count": 1, "place_Å": "0.99 -1.29 -0.78", "from_the_nearest_atom_with_the_most_spin_Å": 1.81, "neighbours": "1 O at 1.62 Å, 2 N at 1.72 to 1.73 Å and 1 C at 1.81 Å", "spin_on_each_atom": {"HSE06": 0.015, "DD-PBE0": 0.014, "r²SCAN": 0.01, "PBEsol": 0.015}, "spin_in_its_sphere_in_HSE06": {"s": -0.004, "p": -0.005, "d": 0.007}, "isotropic_a_MHz": {"HSE06": 34.2, "DD-PBE0": 35.6, "r²SCAN": 35.4, "PBEsol": 28.3}, "axial_b_MHz": {"HSE06": -1.24, "DD-PBE0": -1.27, "r²SCAN": -1.23, "PBEsol": -1.1}, "principal_values_in_HSE06_MHz": [36.2, 34.7, 31.7], "axis_of_b_in_HSE06": "0.85 0.43 0.31"}, {"nucleus": "¹⁷O", "count": 1, "place_Å": "2.55 -0.93 -0.51", "from_the_nearest_atom_with_the_most_spin_Å": 2.76, "neighbours": "2 Si at 1.62 Å", "spin_on_each_atom": {"HSE06": 0.021, "DD-PBE0": 0.021, "r²SCAN": 0.023, "PBEsol": 0.026}, "spin_in_its_sphere_in_HSE06": {"s": 0.002, "p": 0.014}, "isotropic_a_MHz": {"HSE06": -19.0, "DD-PBE0": -19.2, "r²SCAN": -20.5, "PBEsol": -17.8}, "core's_part_of_a_in_HSE06_MHz": 2.09, "axial_b_MHz": {"HSE06": -3.17, "DD-PBE0": -3.06, "r²SCAN": -3.61, "PBEsol": -3.83}, "principal_values_in_HSE06_MHz": [-25.3, -15.9, -15.8], "axis_of_b_in_HSE06": "-0.65 0.67 0.37", "quadrupole_coupling_eQVzz/h_MHz": {"HSE06": -5.17, "DD-PBE0": -5.21, "r²SCAN": -4.9, "PBEsol": -4.81}, "η_in_HSE06": 0.14}, {"nucleus": "¹⁷O", "count": 1, "place_Å": "-1.94 -0.48 1.99", "from_the_nearest_atom_with_the_most_spin_Å": 2.82, "neighbours": "2 Si at 1.62 to 1.63 Å", "spin_on_each_atom": {"HSE06": 0.02, "DD-PBE0": 0.019, "r²SCAN": 0.022, "PBEsol": 0.025}, "spin_in_its_sphere_in_HSE06": {"s": 0.001, "p": 0.015}, "isotropic_a_MHz": {"HSE06": -5.88, "DD-PBE0": -6.18, "r²SCAN": -6.58, "PBEsol": -4.39}, "core's_part_of_a_in_HSE06_MHz": 2.51, "axial_b_MHz": {"HSE06": -3.38, "DD-PBE0": -3.27, "r²SCAN": -3.83, "PBEsol": -4.0}, "principal_values_in_HSE06_MHz": [-12.6, -2.53, -2.47], "axis_of_b_in_HSE06": "-0.44 -0.07 0.89", "quadrupole_coupling_eQVzz/h_MHz": {"HSE06": -5.18, "DD-PBE0": -5.22, "r²SCAN": -4.91, "PBEsol": -4.85}, "η_in_HSE06": 0.14}, {"nucleus": "¹⁴N", "count": 1, "place_Å": "0.57 2.77 0.01", "from_the_nearest_atom_with_the_most_spin_Å": 2.82, "neighbours": "3 Si at 1.72 to 1.73 Å", "spin_on_each_atom": {"HSE06": 0.03, "DD-PBE0": 0.028, "r²SCAN": 0.034, "PBEsol": 0.039}, "spin_in_its_sphere_in_HSE06": {"s": 0.003, "p": 0.019}, "isotropic_a_MHz": {"HSE06": 7.15, "DD-PBE0": 7.25, "r²SCAN": 8.08, "PBEsol": 6.76}, "core's_part_of_a_in_HSE06_MHz": -1.38, "axial_b_MHz": {"HSE06": 1.61, "DD-PBE0": 1.55, "r²SCAN": 1.87, "PBEsol": 2.0}, "principal_values_in_HSE06_MHz": [10.4, 5.57, 5.52], "axis_of_b_in_HSE06": "-0.31 0.94 0.15", "quadrupole_coupling_eQVzz/h_MHz": {"HSE06": -2.17, "DD-PBE0": -2.19, "r²SCAN": -2.05, "PBEsol": -1.97}, "η_in_HSE06": 0.09}, {"nucleus": "²⁹Si", "count": 1, "place_Å": "0.96 4.27 -0.75", "from_the_nearest_atom_with_the_most_spin_Å": 4.44, "neighbours": "1 O at 1.62 Å and 3 N at 1.72 to 1.73 Å", "spin_on_each_atom": {"HSE06": 0.003, "DD-PBE0": 0.003, "r²SCAN": 0.004, "PBEsol": 0.004}, "spin_in_its_sphere_in_HSE06": {"s": 0.001, "p": 0.002, "d": 0.001}, "isotropic_a_MHz": {"HSE06": -5.95, "DD-PBE0": -5.77, "r²SCAN": -6.6, "PBEsol": -6.86}, "axial_b_MHz": {"HSE06": -0.79, "DD-PBE0": -0.77, "r²SCAN": -0.86, "PBEsol": -0.88}, "principal_values_in_HSE06_MHz": [-7.53, -5.21, -5.11], "axis_of_b_in_HSE06": "0.35 0.77 -0.54"}, {"nucleus": "²⁹Si", "count": 1, "place_Å": "-0.34 1.51 4.14", "from_the_nearest_atom_with_the_most_spin_Å": 4.42, "neighbours": "1 O at 1.62 Å and 3 N at 1.71 to 1.73 Å", "spin_on_each_atom": {"HSE06": 0.002, "DD-PBE0": 0.002, "r²SCAN": 0.002, "PBEsol": 0.002}, "spin_in_its_sphere_in_HSE06": {"s": 0.001, "p": 0.001}, "isotropic_a_MHz": {"HSE06": -5.3, "DD-PBE0": -5.18, "r²SCAN": -5.88, "PBEsol": -5.92}, "axial_b_MHz": {"HSE06": -0.57, "DD-PBE0": -0.56, "r²SCAN": -0.62, "PBEsol": -0.62}, "principal_values_in_HSE06_MHz": [-6.45, -4.77, -4.68], "axis_of_b_in_HSE06": "-0.10 0.01 1.00"}], "agreement_between_methods": {"about": "Each is against HSE06. The overlap is 1 − Σ|s − s′|/Σ(|s| + |s′|) over all atoms, and is 1 where their spins are the same. The counts and the mean are over the shells above that have a principal value of 5 MHz or more in HSE06, and the mean is of the changes' sizes, in the principal value whose axis lies nearest to that of HSE06's largest.", "DD-PBE0": {"overlap_of_the_atoms'_spins": 0.99, "shells_with_the_same_sign_of_a": "8 of 8", "same_strongest_shell": true, "mean_change_in_the_largest_principal_value_percent": 2}, "r²SCAN": {"overlap_of_the_atoms'_spins": 0.98, "shells_with_the_same_sign_of_a": "8 of 8", "same_strongest_shell": true, "mean_change_in_the_largest_principal_value_percent": 11}, "PBEsol": {"overlap_of_the_atoms'_spins": 0.94, "shells_with_the_same_sign_of_a": "8 of 8", "same_strongest_shell": true, "mean_change_in_the_largest_principal_value_percent": 10}}, "host_crystal": {"space_group": "Cmc2_1", "primitive_cell_Å": ["0.0000 0.0000 4.8559", "4.4423 2.7505 0.0000", "-4.4423 2.7505 0.0000"], "supercell_matrix": [[-2, 2, 1], [-2, -2, -1], [0, -2, 1]], "nearest_image_Å": 13.5}, "run_times": ["a rough start in PBEsol or PBEsol+U, an HSE06 relaxation, and the couplings in HSE06 and then in the three other methods, in VASP (160 atoms): 4,999 s on 16 vCPUs (AMD EPYC)."]}